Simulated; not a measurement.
{"formula": "KClO3", "space_group": "R3m", "property": "electric field gradients and quadrupole couplings", "method": {"name": "r²SCAN", "program": "dft", "known_error": "In our tests on 74 crystals, 83 quadrupole couplings of various elements lay typically 10% from the measured ones, and within 25% four times in five, though small ones can be far off."}, "notes": ["The gradients are for atoms at rest. Vzz is the tensor's principal value of largest size. A coupling is the size of eQVzz/h, for the isotope's tabulated quadrupole moment Q (Stone, IAEA, INDC(NDS)-0833, 2021).", "The remaining notes are on the crystal's structure and ground state.", "A real form can lie above another if it is made at high pressure or temperature. DFT can also misrank two forms, as r²SCAN puts rutile above anatase, and hcp Co above bcc.", "The gap in r²SCAN is typically 20 to 30% too narrow, by our tests."], "caution": "The crystal's structure or ground state is in some doubt; see the notes after the results.", "structure": {"cell": {"a": 5.74, "c": 8.521}, "sites": [["K", "3a", 0, 0, 0], ["Cl", "3a", 0, 0, 0.4857], ["O", "9b", 0.1392, 0.8608, 0.4189]], "relaxed_in": "r²SCAN", "starting_structure": "a calculated one from the Materials Project"}, "values": {"sites": {"K": {"Vzz_1e21_V_per_m2": 0.86, "asymmetry": 0.0, "isotope": "39K", "quadrupole_coupling_size_MHz": 1.25, "highest_NQR_line_MHz": 0.625}, "Cl": {"Vzz_1e21_V_per_m2": -29.2, "asymmetry": 0.0, "Vzz_axis": "along c", "isotope": "35Cl", "quadrupole_coupling_size_MHz": 57.8, "highest_NQR_line_MHz": 28.9}, "O": {"Vzz_1e21_V_per_m2": 18.7, "asymmetry": 0.09, "isotope": "17O", "quadrupole_coupling_size_MHz": 11.6, "highest_NQR_line_MHz": 3.46}}}, "ground_state": {"method": "r²SCAN", "program": "dft", "energy_above_hull_meV_per_atom": 112, "magnetic_order": "none"}, "notes_on_the_results": {"notes": ["By Löwdin's projections, Cl's p orbital along the axis of Vzz holds 1.48 electrons, and the two across it 0.97 each on average. These counts move charge from anions to cations, so they compare only between sites with like neighbours, and to about 0.03 electron. In our tests such counts followed large changes of a gradient, but not always those of about 10%.", "The remaining notes are on the crystal's structure and ground state.", "Another structure of this formula, a measured one (COD 2106873) in space group P2_1/m, lies 7 meV per atom below the crystal."]}, "run_times": {"this_property": ["r²SCAN single point with electric field gradients (5 atoms, 500 k-points): 6 s on 4 vCPUs (AMD EPYC).", "r²SCAN single point (5 atoms, 500 k-points): 6 s on 4 vCPUs (AMD EPYC).", "Together these used 48 vCPU-seconds."]}}